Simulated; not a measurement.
{"film": "IrAl", "face": "IrAl(110)", "precursor": "Ir(C2H4)2Cp", "co_reactants": ["Al(N(CH3)2)3", "H2"], "abbreviations": {"CpH": "cyclopentadiene, C5H6", "Cp": "cyclopentadienyl, C5H5"}, "about": "A calculated cycle of thermal atomic layer deposition (ALD), in growth on one face of the film itself, so it says nothing of nucleation on another material. Its values are calculated, and use a measurement only where they say so. The precursor and the process may never have been tried, and volatility wasn't calculated. * marks an adsorbed species, (g) a gas and (s) a solid. Formulas show which atoms are joined, and no multiple bonds.", "caveat": "In rev-vdW-DF2's tests of this slab with Cl, CO and an adatom, a finer k-mesh than the energies' moved an energy of adsorption by up to 0.04 eV (2.2%), a wider cell (where the site was the same) by 0.02 eV (1.0%), and more held layers by 0.08 eV (4.1%), where the percentages are of those energies' mean size.", "series": ["Thermal ALD on IrAl(110) with Al(N(CH3)2)3 and then H2, in which the metal's precursor changes", "Thermal ALD on IrAl(110) from Ir(C2H4)2Cp, in which the co-reactant changes", "Thermal ALD from Ir(C2H4)2Cp and Al(N(CH3)2)3 and then H2, in which the film or its face changes"], "conditions": "Ir(C2H4)2Cp at 10 Pa for 2 s, then Al(N(CH3)2)3 at 100 Pa for 10 s, then H2 at 100 Pa for 10 s, each followed by 5 s in vacuum. Single Al(N(CH3)2)3 units are in equilibrium with larger molecules, which are taken to land as such units with no barrier.", "method": {"slab": "The slab was cut from the crystal at rev-vdW-DF2's lattice (a = 3.006 Å), and is 6.5 Å thick, with its lowest 50% of atoms held and Al and Ir outermost. In rev-vdW-DF2 it had the lowest surface energy, by only 1 to 3%, of 8 endings of 5 low-index faces that aren't polar, each in its smallest cell, at chemical potentials midway between those of the film's equilibria with its two neighbouring solids.", "dft": "Plane-wave PAW DFT in our DFT code. Each adsorbed fragment and each step was calculated alone on a slab about 11 to 14 Å wide. Learned potentials proposed poses and paths, and rev-vdW-DF2 gave the structures and the adsorbates' harmonic vibrations. r²SCAN+rVV10, optB88-vdW and RPBE are single points on those. optB88-vdW is close kin to rev-vdW-DF2, so their agreement shows little. RPBE has no dispersion, and can leave a molecule unbound on those structures, which acts as a false barrier to its landing, so its kinetics means little for bulky precursors.", "network": "The steps were listed by rule: the loss of each ligand, the scissions of small fragments, chosen transfers of H and of ligands, and the ways to volatile products. A step outside that list may be faster. A metal complex or silane that any of our cycles doses is taken only in the pose in which it lands, even where a step makes it on the face. Some have a form that is lower by 0.2 to about 2 eV, so such a step can be far too slow. A larger ligand breaks down only by the one or two routes that a rough search with the learned potential PET-MAD found easiest, and takes H in one order. That choice matters: for one Ru precursor, adding other cycles' carbon fragments cut the growth 7 to 600 times, and the precursor's own deposition thousands of times. The co-reactant by itself runs on all this cycle's steps, which depend on the precursor's ligands, so its own deposit, and whether growth counts as self-limited, can differ greatly between cycles on one face.", "rates": "Harmonic transition-state theory, on the adsorbates' own modes less a saddle's lowest, with those under 50 cm⁻¹ raised to that, and ideal gases with their full entropy. There's no tunnelling, and equivalent paths count once. Diffusion and a molecule's landing in its adsorbed state are assumed to have no barrier. An atom joins or leaves a solid, with no barrier, as a bare adatom. On a flat face a lone one usually lies well above the solid, so the last ligand may leave more easily at a real step or island. A metal atom can also do so with one of the face's O, as at a kink, and in a further run with one halogen. Either can give etching, which may or may not be real. Where DFT's layers of a compound film's own elements, or of Al or Zn, gather into islands, atoms also pass straight between those and the solids, which can speed etching as well as growth, though a step's values are a lone adatom's. Other atoms first have to leave theirs.", "simulation": "Our own mean-field rate equations, with 15 sites a nm² and nothing fitted to measurements, ran from the clean face for up to 100 cycles. Residues can go on building up for thousands, so even a growth that isn't marked as still changing may later fall, or stop. By-products never return, one with a metal, Si or B but no C or H leaves no faster than its vapour pressure in that functional allows (where it isn't also a reactant, and the calculated solids and 100 Pa of O2 can make it up; RPBE's is often many powers of ten above the others', and can give false etching), and the face keeps its structure. In a cycle, residues stay on top and block the face, and a solid that their chemical potentials favour is only noted. The precursor was also run by itself, on the steps that all its cycles on this face share, and once more with its metal's carbides, nitrides, oxides and phosphides free to grow and one atomic layer of the film within reach. Any carbon of its own can also become graphite, with no barrier, in a third such run, and in no other. In those three its own O, and its N except on a nitride, are crowded as its other fragments are. No other solid has a surface of its own, so the model can miss the growth of an oxide that ends a real window. The cycles ended sooner only where they repeated exactly, or were very slow to integrate. Any others are marked as still changing if their deposit varied by over 5% plus 0.005 atoms a nm² in the last 30, unless they swing. A swing's mean can depend on the time steps. The metal and each calculated compound of the film's two elements can grow, with no barrier to nucleation or to mixing, though a bare metal atom reaches a compound only through its pure solid, and one atomic layer of the earlier film can react in each cycle, or in the whole of a reactant's run by itself. Many windows rest on that depth. Bare foreign adatoms that are under 1e-20 a site name no solid, unless the face also holds islands of them, or bare carbon chains.", "crowding": "A fragment's binding weakens as in DFT's layers of it, or of one with the same two or more atoms other than H, and steeply beyond the densest, which a small cell can make too sharp for a large ligand. Any other, and NH3, is raised by the layer's spreading pressure times its van der Waals footprint, and if it's volatile by at most its binding. Any attraction in DFT's layers is left out, unless single atoms gather into islands. A gas with a calculated vapour pressure counts as volatile above 1e-4 Pa, a sharp switch that can itself start or stop the growth. Only this cycle's own layers lend their curves, so another cycle on this face may crowd the same fragment differently. A molecule that may lie on top of the layer takes almost no room, so one that evaporates slowly can pile up past a layer. A metal complex's saddle is raised as its reactants are, and any other by the mean of its two sides. There are no hydrogen bonds between unlike species, so NH3 and H2O are hindered too much. In 5678 of our rev-vdW-DF2 calculations of a fragment or a saddle in a layer of another, made after this rule was chosen, the mean rise was 0.52 eV, and 0.80 eV by this rule, whose mean error was 0.50 eV (77% of the rises' mean size). 40% of those layers were of O, CO, Cl or F, and 75% on pure metals. A full layer can jam, since a step's products need their whole size in it, which can give a false lack of growth. Growth can be very sensitive to those sizes: making one residue 7% smaller cut one cycle's a hundredfold, and giving fragments that differ only in H their own sizes, in place of one, moved some onsets by over 200 K, in several functionals alike. The model also assumes that H crowds only H, that bare metal atoms crowd only each other, that a co-reactant's own O, N, halogen, Si, B, Al or Zn species crowd only each other (but for O beside a halide or oxide precursor), and that all the rest crowd each other. In DFT's layers those groups do crowd each other. The assumption stands in for a real layer's defects and for reactions on top of it, so the groups' amounts can add up to more than a real face holds. One further run has a single group. Where a layer was calculated in two cells, and its lone fragment binds more strongly in the wider one than in the narrower, that gain is left out, as is any smaller repulsion."}, "checks_against_measurements": ["This model missed our pass mark against published processes (70% of each outcome right, and temperatures within 50 K, better than guessing their median and 75% in order). So did an earlier version, whose cases guided its changes. It ran at its own doses, on flat faces, and is fitted to no case, but wasn't built blind to any. Growth counted, self-limited or not, at any temperature that the paper tried, unless one foreign solid stayed favoured. The figures are rev-vdW-DF2's. Its new cases are too few for a pass. Of 6 processes that grew the metal, it grew it in 3, but all of those are just old cases with one more dose. In 6 that grew an oxide or a nitride, it grew no metal, but nothing else either. For 7 precursors, its temperatures of decomposition were a mean 219 K from the published ones (42% of the absolute temperature; +162 K with its sign), or 120 K (23%; +40 K) if their carbon can become graphite, against 85 K for guessing their median. Many of the published ones are only upper bounds, and one is disputed. On the old cases, which are no test of the changes, it grew the metal in 19 of the 24 that did (RPBE in 4, and rev-vdW-DF2 in 2 if every adsorbate crowds every other), and wrongly in 3 of the 11 that didn't. It was off by 78 K (16%; +58 K) in 18 lowest reported temperatures of growth, against 47 K for guessing, and by 267 K (50%; +255 K) in 8 of decomposition, or 126 K (24%; +37 K) with graphite, against 86 K. Temperatures outside 50 to 650 °C count as those ends, and without graphite 9 of the 15 precursors didn't decompose below 650 °C. Most of the processes that grew the metal burn the ligands of Ru, Rh or Ir, and none confirms the model's growth from a chloride, or of a silicide or an aluminide.", "Against the tabulated enthalpies of 26 whole reactions of 12 precursors (halides, carbonyls and RuO₄), for each molecule of precursor, the mean absolute error was 1.57 eV (47% of the mean size) in rev-vdW-DF2, 1.59 (47%) in r²SCAN+rVV10, 1.94 (57%) in optB88-vdW and 1.76 (52%) in RPBE. Every one was too far uphill in every method, so the methods' spread doesn't show this error. VASP repeated three of them in all but RPBE, and was a further 0.05 to 0.36 eV uphill (2% to 13% of the error). In rev-vdW-DF2, 93 differences between them of over 0.3 eV (5.1 on average) were 15% off, and 95% had the right sign. So rev-vdW-DF2 missed our pass mark (0.5 eV and 15%). For 3 that burn two precursors' ligands, the mean absolute error was 5.53 eV (8.9% of the mean size) in rev-vdW-DF2, 4.46 (7.1%) in r²SCAN+rVV10, 5.67 (9.1%) in optB88-vdW and 4.88 (7.8%) in RPBE. So rev-vdW-DF2 missed our pass mark (the same).", "Against 15 barriers of small molecules on Ru, Rh, Ir and NiAl, derived from measurements (three are those of functionals that match molecular beams, one of them RPBE), the mean absolute error was 0.41 eV (46% of the mean size) in rev-vdW-DF2, 0.50 (55%) in r²SCAN+rVV10, 0.35 (39%) in optB88-vdW and 0.16 (18%) in RPBE. On average rev-vdW-DF2 put the 7 from the gas 0.56 eV (77%) too low, the 5 splittings on the surface 0.29 eV (31%) too low and the 3 recombinations 0.28 eV (22%) too high. In rev-vdW-DF2, 29 differences between them of over 0.2 eV (0.87 on average) were 58% off, and 86% had the right sign. So rev-vdW-DF2 missed our pass mark (0.2 eV and 25%, with differences under 50% off and 85% right in sign). RPBE met it. Trends between faces are barely tested. No measured case had a halogen, a precursor or a large ligand, or was on Mo or a silicide.", "Against 9 binding energies of H, O and small molecules on Ru, Rh and Ir, derived from measurements, the mean absolute error was 0.33 eV (29% of the mean size) in rev-vdW-DF2, 0.49 (43%) in r²SCAN+rVV10, 0.33 (29%) in optB88-vdW and 0.29 (25%) in RPBE. In rev-vdW-DF2, all of them were too strong. RPBE's error is mostly that of NH₃ and two alkanes, which it binds too weakly or not at all. In rev-vdW-DF2, 7 differences between them of over 0.2 eV (0.61 on average) were 25% off, and 100% had the right sign. So rev-vdW-DF2 missed our pass mark (0.2 eV and 25%, with differences under 50% off and 85% right in sign). Trends between faces are barely tested. No measured case had a halogen, a precursor or a large ligand, or was on Mo or a compound."], "this_network": {"fragments": 94, "steps": {"with a saddle": 129, "with no saddle on their lowest proposed path": 1, "with an estimated top": 6}, "layers": 17}, "how_steps_are_given": "Each functional's list is the reaction energy and the barrier (electronic, in eV), and log10 of the rate constant per second at 200, 300 and 400 °C. All are for the bare face, and count from reactants that lie apart, so crowding changes them. A rate is the constant times each reactant's coverage, and a landing's is for one site at its dose's pressure. The bonds and the prefactor are rev-vdW-DF2's, and the prefactor goes with the electronic barrier at 300 °C. The lists of fastest steps rank only scissions, chosen transfers and desorption, and not additions or most other reverse steps, which may be faster.", "cycle": {"simulation": "rev-vdW-DF2's at 325 °C", "outcome": "self-limited growth", "its mean cycle's balance for each Ir atom, to two figures, without traces but with side reactions, which an endless supply of gas can make huge": "Ir(C2H4)2Cp(g) + 0.42 [Al(N(CH3)2)3]2(g) + 0.34 Al(N(CH3)2)3(g) → 0.99 IrAl(s) + 0.16 Al(N(CH3)2)2Cp(g) + 0.82 CpH(g) + 0.073 HN(CH3)2(g) + 1.4 CH3NCH2(g) + 2 C2H4(g) + 1.8 HCN(g) + 1.1 H2(g) + 1.8 CH4(g)", "route": "One closed route along that cycle's net flows, for one unit of IrAl. Others run beside it, so its net reaction needn't be the balance. On balance this route takes up no H2.", "net": {"reaction": "Ir(C2H4)2Cp(g) + 1/2 [Al(N(CH3)2)3]2(g) → IrAl(s) + 2/3 CpH(g) + 3 CH3NCH2(g) + 8/3 C2H4(g) + 1/3 CH4(g)", "electronic energy, and free energy at 200, 300 and 400 °C with each gas at 1 bar, in eV": {"rev-vdW-DF2": [2.93, -1.6, -2.45, -3.29], "r²SCAN+rVV10": [3.31, -1.21, -2.06, -2.9], "optB88-vdW": [3.04, -1.49, -2.34, -3.18], "RPBE": [1.2, -3.33, -4.17, -5.01]}, "agreement": "The functionals agree on the sign at 300 °C, where they differ by up to 2.11 eV, or 77% of its mean size.", "by_other_methods": {"about": "Enthalpy at 298 K, partly from measurement. The gases and the solid's free atoms are in each method, in Gaussians, with rev-vdW-DF2's vibrations. The atoms condense by their elements' measured enthalpies of sublimation (CRC Handbook, 2000), and a compound forms from its elements in rev-vdW-DF2. It has no spin–orbit coupling, whose lowering of a heavy atom would put deposition further downhill. No rate or simulation uses it. Against the tabulated enthalpies of 12 reductions of gaseous halides and oxides by H₂, the mean absolute error was 0.46 eV (20% of the mean size) in ωB97M-V, 0.55 (23%) in ωB97M(2) and 0.35 (15%) in CCSD(T). So ωB97M-V missed our pass mark (0.5 eV and 15%). On the 26 reactions by which the slabs' methods were checked, the mean absolute error was 0.72 eV (21% of the mean size) in ωB97M-V, 0.85 (25%) in ωB97M(2) and 0.32 (9.4%) in CCSD(T). On the 3 that burn ligands, the mean absolute error was 1.68 eV (2.7% of the mean size) in ωB97M-V, 1.68 (2.7%) in ωB97M(2) and 0.32 (2.1%) in CCSD(T) (on the 1 that gave a value). No scored case had Rh or Ir.", "enthalpy_at_25_°C_eV": {"ωB97M-V": 3.15, "ωB97M(2)": 3.91}}}, "doses": [{"dose": "Ir(C2H4)2Cp", "sum": "Ir(C2H4)2Cp(g) + Al* → IrAl(s) + CCHCHCHC* + 2 C2H4(g) + H2(g)", "steps": [{"step": "Ir(C2H4)2Cp(g) → Ir(C2H4)2(Cp)*", "rev-vdW-DF2": [-0.66, 0.0, 3.7, 3.6, 3.6], "r²SCAN+rVV10": [-0.84, 0.0, 3.7, 3.6, 3.6], "optB88-vdW": [-0.72, 0.0, 3.7, 3.6, 3.6], "RPBE": [0.39, 0.39, -5.7, -4.7, -4.0]}, {"step": "Ir(C2H4)2(Cp)* → Ir(cyclo[CCHCHCHCH])(C2H4)2* + H*", "rev-vdW-DF2": [-2.01, 0.09, 12.7, 12.6, 12.6], "r²SCAN+rVV10": [-2.34, 0.04, 13.0, 13.1, 13.0], "optB88-vdW": [-1.75, 0.16, 11.9, 12.0, 12.0], "RPBE": [-0.82, 0.31, 10.3, 10.6, 10.9], "bonds_at_the_saddle": "C–H 1.47 Å", "log10_prefactor": 13.4}, {"step": "Ir(cyclo[CCHCHCHCH])(C2H4)2* → Ir(C2H4)2* + cyclo[CCHCHCHCH]*", "rev-vdW-DF2": [0.42, 0.79, 5.2, 6.8, 7.9], "r²SCAN+rVV10": [0.56, 1.03, 2.7, 4.7, 6.1], "optB88-vdW": [0.23, 0.6, 7.3, 8.5, 9.3], "RPBE": [-0.02, 0.53, 8.0, 9.0, 9.8], "bonds_at_the_saddle": "Ir–C 2.44 Å", "log10_prefactor": 13.7}, {"step": "Ir(C2H4)2* → Ir(C2H4)* + C2H4*", "rev-vdW-DF2": [-0.13, 0.72, 5.9, 7.2, 8.1], "r²SCAN+rVV10": [-0.16, 0.76, 5.6, 6.9, 7.8], "optB88-vdW": [-0.05, 0.75, 5.6, 7.0, 7.9], "RPBE": [-0.27, 0.85, 4.6, 6.1, 7.1], "bonds_at_the_saddle": "Ir–C 2.38 Å", "log10_prefactor": 13.5}, {"step": "cyclo[CCHCHCHCH]* → cyclo[CCCHCHCH]* + H*", "rev-vdW-DF2": [-0.34, 0.47, 9.2, 9.9, 10.4], "r²SCAN+rVV10": [-0.44, 0.41, 9.9, 10.5, 10.9], "optB88-vdW": [-0.32, 0.5, 8.9, 9.7, 10.2], "RPBE": [-0.32, 0.5, 9.0, 9.7, 10.2], "bonds_at_the_saddle": "C–H 1.43 Å", "log10_prefactor": 14.1}, {"step": "cyclo[CCCHCHCH]* → CCHCHCHC*", "rev-vdW-DF2": [-0.34, 0.81, 4.7, 6.2, 7.2], "r²SCAN+rVV10": [-0.4, 0.86, 4.3, 5.8, 6.9], "optB88-vdW": [-0.27, 0.81, 4.8, 6.2, 7.2], "RPBE": [-0.35, 0.87, 4.1, 5.7, 6.8], "bonds_at_the_saddle": "C–C 2.25 Å", "log10_prefactor": 13.3}, {"step": "Ir(C2H4)* → Ir* + C2H4*", "note": "Its lowest proposed path had no saddle. Any further barrier is the height of a pose on that path over the lowest one.", "rev-vdW-DF2": [0.43, 1.11, 1.0, 3.1, 4.6], "r²SCAN+rVV10": [0.42, 1.14, 0.7, 2.9, 4.4], "optB88-vdW": [0.43, 1.11, 1.0, 3.2, 4.7], "RPBE": [0.73, 1.48, -3.0, -0.1, 1.9], "log10_prefactor": 12.9}, {"step": "C2H4* → C2H4(g)", "times": "2", "rev-vdW-DF2": [1.34, 1.34, 3.1, 5.4, 7.0], "r²SCAN+rVV10": [1.57, 1.57, 0.6, 3.3, 5.2], "optB88-vdW": [1.24, 1.24, 4.1, 6.3, 7.7], "RPBE": [0.69, 0.69, 10.0, 11.1, 11.9], "log10_prefactor": 17.2}, {"step": "2 H* → H2*, with no saddle by assumption", "note": "Many starts of H2* fell apart as they relaxed on the learned potential PET-MAD, so the simulation lets it split and rejoin with no saddle, beside any path that has one. DFT didn't test that.", "reaction_energy_eV": {"rev-vdW-DF2": 1.2, "r²SCAN+rVV10": 1.43, "optB88-vdW": 1.09, "RPBE": 1.04}}, {"step": "H2* → H2(g)", "rev-vdW-DF2": [0.04, 0.04, 11.7, 11.6, 11.5], "r²SCAN+rVV10": [0.04, 0.04, 11.7, 11.6, 11.5], "optB88-vdW": [0.06, 0.06, 11.5, 11.5, 11.4], "RPBE": [-0.01, 0.0, 12.2, 12.0, 11.9], "log10_prefactor": 11.9}, {"step": "Ir* → Ir(s)", "reaction_energy_eV": {"rev-vdW-DF2": -1.71, "r²SCAN+rVV10": -1.82, "optB88-vdW": -1.55, "RPBE": -1.53}}, {"step": "1/3 Ir(s) + Al* → 1/3 IrAl3(s)", "times": "3", "reaction_energy_eV": {"rev-vdW-DF2": 0.01, "r²SCAN+rVV10": -0.05, "optB88-vdW": 0.0, "RPBE": -0.2}}, {"step": "1/2 IrAl3(s) → 1/2 IrAl(s) + Al*", "times": "2", "reaction_energy_eV": {"rev-vdW-DF2": -0.5, "r²SCAN+rVV10": -0.49, "optB88-vdW": -0.49, "RPBE": -0.29}}]}, {"dose": "Al(N(CH3)2)3", "sum": "1/2 [Al(N(CH3)2)3]2(g) → Al(N(CH3)2)* + 2 CH3NCH2(g) + H2(g)", "steps": [{"step": "[Al(N(CH3)2)3]2(g) → 2 Al(N(CH3)2)3*", "times": "1/2", "rev-vdW-DF2": [-4.04, 0.0, 4.7, 4.6, 4.3], "r²SCAN+rVV10": [-4.25, 0.0, 4.7, 4.6, 4.5], "optB88-vdW": [-4.25, 0.0, 4.7, 4.6, 4.5], "RPBE": [-1.35, 0.0, -0.3, -1.7, -2.7]}, {"step": "Al(N(CH3)2)3* → Al(N(CH3)2)2* + N(CH3)2*", "rev-vdW-DF2": [-0.18, 0.78, 3.8, 5.2, 6.2], "r²SCAN+rVV10": [-0.28, 0.6, 5.7, 6.9, 7.6], "optB88-vdW": [-0.03, 0.97, 1.8, 3.6, 4.9], "RPBE": [-0.06, 0.95, 1.9, 3.7, 5.0], "bonds_at_the_saddle": "Al–N 2.47 Å", "log10_prefactor": 12.1}, {"step": "Al(N(CH3)2)2* → Al(N(CH3)2)* + N(CH3)2*", "rev-vdW-DF2": [0.54, 0.99, 3.8, 5.6, 6.9], "r²SCAN+rVV10": [0.43, 0.93, 4.5, 6.2, 7.3], "optB88-vdW": [0.66, 1.06, 3.1, 5.0, 6.4], "RPBE": [0.31, 0.82, 5.7, 7.1, 8.2], "bonds_at_the_saddle": "Al–N 2.62 Å", "log10_prefactor": 14.3}, {"step": "N(CH3)2* → CH3NCH2* + H*", "times": "2", "rev-vdW-DF2": [-0.54, 0.39, 9.7, 10.3, 10.7], "r²SCAN+rVV10": [-0.62, 0.3, 10.6, 11.0, 11.3], "optB88-vdW": [-0.45, 0.51, 8.4, 9.2, 9.8], "RPBE": [-0.44, 0.48, 8.8, 9.5, 10.0], "bonds_at_the_saddle": "C–H 1.42 Å", "log10_prefactor": 13.7}, {"step": "CH3NCH2* → CH3NCH2(g)", "times": "2", "rev-vdW-DF2": [1.66, 1.66, 1.4, 4.3, 6.3], "r²SCAN+rVV10": [1.86, 1.86, -0.7, 2.5, 4.8], "optB88-vdW": [1.61, 1.61, 1.9, 4.7, 6.7], "RPBE": [0.65, 0.65, 12.2, 13.1, 13.1], "log10_prefactor": 18.9}, {"step": "2 H* → H2*, with no saddle by assumption", "values": "as above"}, {"step": "H2* → H2(g)", "values": "as above"}]}, {"dose": "H2", "sum": "Al(N(CH3)2)* + CCHCHCHC* + 2 H2(g) → Al* + 2/3 CpH(g) + CH3NCH2(g) + 2/3 C2H4(g) + 1/3 CH4(g)", "steps": [{"step": "CCHCHCHC* → cyclo[CCCHCHCH]*", "rev-vdW-DF2": [0.34, 1.15, 1.1, 3.2, 4.7], "r²SCAN+rVV10": [0.4, 1.26, 0.0, 2.3, 3.9], "optB88-vdW": [0.27, 1.08, 2.0, 3.9, 5.3], "RPBE": [0.35, 1.22, 0.4, 2.6, 4.2], "bonds_at_the_saddle": "C–C 2.25 Å", "log10_prefactor": 13.4}, {"step": "H2(g) → H2*", "times": "2", "rev-vdW-DF2": [-0.04, 0.0, 5.8, 5.7, 5.7], "r²SCAN+rVV10": [-0.04, 0.0, 5.8, 5.7, 5.7], "optB88-vdW": [-0.06, 0.0, 5.8, 5.7, 5.7], "RPBE": [0.01, 0.01, 5.8, 5.7, 5.7]}, {"step": "H2* → 2 H*, with no saddle by assumption", "times": "2", "note": "Many starts of H2* fell apart as they relaxed on the learned potential PET-MAD, so the simulation lets it split and rejoin with no saddle, beside any path that has one. DFT didn't test that.", "reaction_energy_eV": {"rev-vdW-DF2": -1.2, "r²SCAN+rVV10": -1.43, "optB88-vdW": -1.09, "RPBE": -1.04}}, {"step": "cyclo[CCCHCHCH]* + H* → cyclo[CCHCHCHCH]*", "rev-vdW-DF2": [0.34, 0.81, 3.6, 5.1, 6.2], "r²SCAN+rVV10": [0.44, 0.85, 3.2, 4.8, 5.9], "optB88-vdW": [0.32, 0.82, 3.5, 5.0, 6.1], "RPBE": [0.32, 0.81, 3.6, 5.1, 6.1], "bonds_at_the_saddle": "C–H 1.43 Å", "log10_prefactor": 12.2}, {"step": "cyclo[CCHCHCHCH]* → CHCHCHCHC*", "times": "1/3", "rev-vdW-DF2": [0.24, 0.84, 4.3, 5.8, 6.8], "r²SCAN+rVV10": [0.13, 0.77, 5.0, 6.4, 7.3], "optB88-vdW": [0.3, 0.88, 3.8, 5.4, 6.5], "RPBE": [0.46, 1.01, 2.5, 4.3, 5.6], "bonds_at_the_saddle": "C–C 2.18 Å", "log10_prefactor": 13.2}, {"step": "CHCHCHCHC* → CHCHCH* + CHC*", "times": "1/3", "rev-vdW-DF2": [-0.07, 1.02, 3.8, 5.6, 6.9], "r²SCAN+rVV10": [-0.22, 1.02, 3.8, 5.7, 6.9], "optB88-vdW": [-0.08, 0.97, 4.3, 6.1, 7.3], "RPBE": [-0.24, 0.88, 5.3, 6.8, 7.9], "bonds_at_the_saddle": "C–C 2.12 Å", "log10_prefactor": 14.6}, {"step": "CHCHCH* → C2H2* + CH*", "times": "1/3", "rev-vdW-DF2": [0.21, 1.34, -0.8, 1.5, 3.2], "r²SCAN+rVV10": [0.02, 1.31, -0.5, 1.8, 3.4], "optB88-vdW": [0.35, 1.47, -2.3, 0.4, 2.2], "RPBE": [0.33, 1.5, -2.6, 0.1, 2.0], "bonds_at_the_saddle": "C–C 2.13 Å", "log10_prefactor": 13.3}, {"step": "cyclo[CCHCHCHCH]* + H* → (Cp)*", "times": "2/3", "rev-vdW-DF2": [-0.39, 0.52, 7.0, 8.0, 8.7], "r²SCAN+rVV10": [-0.38, 0.54, 6.9, 7.9, 8.5], "optB88-vdW": [-0.37, 0.55, 6.7, 7.7, 8.4], "RPBE": [-0.34, 0.52, 7.0, 8.0, 8.7], "bonds_at_the_saddle": "C–H 1.57 Å", "log10_prefactor": 12.6}, {"step": "(Cp)* + H* → CpH*", "times": "2/3", "rev-vdW-DF2": [-0.18, 0.85, 3.1, 4.7, 5.7], "r²SCAN+rVV10": [-0.25, 0.82, 3.5, 4.9, 5.9], "optB88-vdW": [-0.14, 0.95, 2.1, 3.8, 4.9], "RPBE": [-0.18, 0.94, 2.1, 3.8, 5.0], "bonds_at_the_saddle": "C–H 1.58 Å", "log10_prefactor": 12.1}, {"step": "CpH* → CpH(g)", "times": "2/3", "rev-vdW-DF2": [2.08, 2.08, -2.9, 0.8, 3.4], "r²SCAN+rVV10": [2.45, 2.45, -6.8, -2.4, 0.6], "optB88-vdW": [1.87, 1.87, -0.6, 2.7, 5.0], "RPBE": [0.84, 0.84, 10.4, 11.8, 12.7], "log10_prefactor": 19.1}, {"step": "Al(N(CH3)2)* + H* → AlH(N(CH3)2)*", "rev-vdW-DF2": [0.11, 0.25, 10.5, 11.0, 11.3], "r²SCAN+rVV10": [0.08, 0.24, 10.6, 11.0, 11.3], "optB88-vdW": [0.12, 0.28, 10.2, 10.7, 11.0], "RPBE": [0.11, 0.25, 10.5, 11.0, 11.3], "bonds_at_the_saddle": "Al–H 2.94 Å", "log10_prefactor": 13.2}, {"step": "AlH(N(CH3)2)* → AlH* + N(CH3)2*", "rev-vdW-DF2": [0.85, 1.15, -0.8, 1.3, 2.7], "r²SCAN+rVV10": [0.95, 1.28, -2.2, 0.1, 1.8], "optB88-vdW": [0.82, 1.1, -0.3, 1.7, 3.1], "RPBE": [1.36, 1.67, -6.3, -3.2, -1.1], "bonds_at_the_saddle": "Al–N 2.54 Å", "log10_prefactor": 11.4}, {"step": "N(CH3)2* → CH3NCH2* + H*", "values": "as above"}, {"step": "CH3NCH2* → CH3NCH2(g)", "values": "as above"}, {"step": "AlH* → Al* + H*", "note": "Its top isn't a converged saddle, but is held where a learned potential's was.", "rev-vdW-DF2": [-0.11, 0.35, 9.6, 10.2, 10.7], "r²SCAN+rVV10": [-0.11, 0.36, 9.4, 10.1, 10.6], "optB88-vdW": [-0.04, 0.44, 8.6, 9.4, 10.0], "RPBE": [0.02, 0.48, 8.2, 9.1, 9.7], "log10_prefactor": 13.3}, {"step": "C2H2* + H* → CH2CH*", "times": "1/3", "rev-vdW-DF2": [0.55, 1.07, 1.1, 3.1, 4.5], "r²SCAN+rVV10": [0.69, 1.19, -0.2, 2.1, 3.6], "optB88-vdW": [0.53, 1.08, 1.0, 3.0, 4.4], "RPBE": [0.45, 1.02, 1.6, 3.5, 4.9], "bonds_at_the_saddle": "C–H 1.42 Å", "log10_prefactor": 12.6}, {"step": "CHC* + H* → CH2C*", "times": "1/3", "rev-vdW-DF2": [0.04, 1.1, 1.3, 3.3, 4.8], "r²SCAN+rVV10": [0.23, 1.21, 0.1, 2.4, 3.9], "optB88-vdW": [-0.04, 1.11, 1.2, 3.2, 4.7], "RPBE": [-0.1, 1.03, 2.0, 3.9, 5.3], "bonds_at_the_saddle": "C–H 1.39 Å", "log10_prefactor": 13.0}, {"step": "CH2C* + H* → CH2CH*", "times": "1/3", "rev-vdW-DF2": [0.0, 0.53, 6.5, 7.5, 8.2], "r²SCAN+rVV10": [-0.02, 0.53, 6.4, 7.4, 8.1], "optB88-vdW": [0.02, 0.54, 6.4, 7.4, 8.1], "RPBE": [-0.02, 0.65, 5.2, 6.4, 7.2], "bonds_at_the_saddle": "C–H 1.51 Å", "log10_prefactor": 12.1}, {"step": "CH2CH* + H* → C2H4*", "times": "2/3", "rev-vdW-DF2": [-0.05, 0.63, 5.7, 6.9, 7.7], "r²SCAN+rVV10": [0.02, 0.66, 5.5, 6.7, 7.6], "optB88-vdW": [-0.14, 0.66, 5.4, 6.7, 7.5], "RPBE": [-0.14, 0.64, 5.7, 6.9, 7.7], "bonds_at_the_saddle": "C–H 1.52 Å", "log10_prefactor": 12.5}, {"step": "C2H4* → C2H4(g)", "times": "2/3", "values": "as above"}, {"step": "CH* + H* → CH2*", "times": "1/3", "rev-vdW-DF2": [0.15, 0.74, 4.2, 5.6, 6.6], "r²SCAN+rVV10": [0.21, 0.84, 3.2, 4.7, 5.8], "optB88-vdW": [0.09, 0.69, 4.8, 6.1, 7.0], "RPBE": [0.16, 0.86, 3.0, 4.6, 5.7], "bonds_at_the_saddle": "C–H 1.48 Å", "log10_prefactor": 12.1}, {"step": "CH2* + H* → CH3*", "times": "1/3", "rev-vdW-DF2": [0.05, 0.53, 7.0, 8.0, 8.7], "r²SCAN+rVV10": [0.17, 0.55, 6.8, 7.9, 8.6], "optB88-vdW": [-0.07, 0.55, 6.8, 7.9, 8.6], "RPBE": [-0.08, 0.51, 7.3, 8.3, 8.9], "bonds_at_the_saddle": "C–H 1.55 Å", "log10_prefactor": 12.7}, {"step": "CH3* + H* → CH4*", "times": "1/3", "rev-vdW-DF2": [0.08, 0.73, 4.5, 5.8, 6.8], "r²SCAN+rVV10": [0.18, 0.71, 4.7, 6.0, 6.9], "optB88-vdW": [0.0, 0.77, 4.1, 5.5, 6.5], "RPBE": [-0.23, 0.7, 4.7, 6.1, 7.0], "bonds_at_the_saddle": "C–H 1.48 Å", "log10_prefactor": 12.3}, {"step": "CH4* → CH4(g)", "times": "1/3", "rev-vdW-DF2": [0.12, 0.12, 11.6, 11.6, 11.6], "r²SCAN+rVV10": [0.14, 0.14, 11.4, 11.5, 11.5], "optB88-vdW": [0.16, 0.16, 11.3, 11.3, 11.4], "RPBE": [-0.05, 0.0, 13.0, 13.1, 12.9], "log10_prefactor": 12.7}]}]}, "competing_reactions": {"fastest_steps_of_each_reactant_and_ligand": {"Ir(C2H4)2(Cp)*": [{"step": "Ir(C2H4)2(Cp)* → Ir(cyclo[CCHCHCHCH])(C2H4)2* + H*", "values": "as above"}, {"step": "Ir(C2H4)2(Cp)* → Ir(C2H4)2Cp(g)", "rev-vdW-DF2": [0.66, 0.66, 11.1, 12.1, 12.8], "r²SCAN+rVV10": [0.84, 0.84, 9.2, 10.6, 11.5], "optB88-vdW": [0.72, 0.72, 10.5, 11.7, 12.4], "RPBE": [-0.39, 0.0, 13.0, 13.1, 13.1], "log10_prefactor": 18.0}, {"step": "Ir(C2H4)2(Cp)* + H* → Ir(C2H4)2* + CpH*", "note": "Its top is the highest of several saddles.", "rev-vdW-DF2": [-2.15, 0.99, -0.4, 1.4, 2.7], "r²SCAN+rVV10": [-2.41, 0.98, -0.3, 1.5, 2.8], "optB88-vdW": [-2.03, 1.03, -0.8, 1.1, 2.4], "RPBE": [-1.35, 1.72, -8.2, -5.0, -2.8], "bonds_at_the_saddle": "Ir–C 2.12 Å, C–H 2.31 Å", "log10_prefactor": 10.1}], "Al(N(CH3)2)3*": [{"step": "Al(N(CH3)2)3* → Al(N(CH3)2)2* + N(CH3)2*", "values": "as above"}, {"step": "Al(N(CH3)2)3* → Al(N(CH3)2)3(g)", "rev-vdW-DF2": [2.97, 2.97, -11.6, -6.3, -2.5], "r²SCAN+rVV10": [3.18, 3.18, -13.9, -8.1, -4.1], "optB88-vdW": [3.14, 3.14, -13.5, -7.8, -3.8], "RPBE": [1.1, 1.1, 8.3, 10.2, 11.5], "log10_prefactor": 19.8}], "H2*": [{"step": "H2* → 2 H*, with no saddle by assumption", "values": "as above"}, {"step": "H2* → H2(g)", "values": "as above"}, {"step": "H2* → 2 H*", "rev-vdW-DF2": [-1.2, 0.11, 10.2, 10.4, 10.5], "r²SCAN+rVV10": [-1.43, 0.03, 11.0, 11.0, 11.1], "optB88-vdW": [-1.09, 0.13, 10.0, 10.2, 10.3], "RPBE": [-1.04, 0.21, 9.1, 9.5, 9.8], "bonds_at_the_saddle": "H–H 0.77 Å", "log10_prefactor": 11.3}], "C2H4*": [{"step": "C2H4* → CH2CH* + H*", "rev-vdW-DF2": [0.05, 0.68, 6.7, 7.7, 8.5], "r²SCAN+rVV10": [-0.02, 0.64, 7.2, 8.1, 8.8], "optB88-vdW": [0.14, 0.8, 5.4, 6.7, 7.5], "RPBE": [0.14, 0.78, 5.6, 6.8, 7.7], "bonds_at_the_saddle": "C–H 1.52 Å", "log10_prefactor": 13.7}, {"step": "C2H4* → C2H4(g)", "values": "as above"}, {"step": "C2H4* → 2 CH2*", "rev-vdW-DF2": [0.96, 1.93, -6.7, -3.3, -0.9], "r²SCAN+rVV10": [0.93, 2.05, -7.9, -4.3, -1.7], "optB88-vdW": [1.05, 1.9, -6.4, -3.0, -0.6], "RPBE": [1.05, 2.03, -7.7, -4.1, -1.6], "bonds_at_the_saddle": "C–C 2.75 Å", "log10_prefactor": 13.7}], "(Cp)*": [{"step": "(Cp)* → cyclo[CCHCHCHCH]* + H*", "rev-vdW-DF2": [0.39, 0.91, 4.9, 6.4, 7.4], "r²SCAN+rVV10": [0.38, 0.91, 4.8, 6.4, 7.4], "optB88-vdW": [0.37, 0.92, 4.7, 6.3, 7.3], "RPBE": [0.34, 0.85, 5.5, 6.9, 7.9], "bonds_at_the_saddle": "C–H 1.57 Å", "log10_prefactor": 14.4}], "N(CH3)2*": [{"step": "N(CH3)2* → CH3NCH2* + H*", "values": "as above"}]}, "the_precursor_alone": {"about": "One dose and purge of the precursor on the clean face at 400 °C, in rev-vdW-DF2's simulation.", "gases_given_off_less_taken_up_per_nm2": {"H2(g)": 6.6, "C2H4(g)": 4.6, "Ir(C2H4)2Cp(g)": -3.0}, "left_on_each_nm2": {"CCHCHCC*": 1.8, "CCHCHCHC*": 1.3, "C2*": 1.0, "CCHCHC*": 0.21, "Ir*": 0.065}, "one_of_its_routes": "Ir(C2H4)2Cp(g) → Ir(s) + CCHCHCHC* + 2 C2H4(g) + H2(g)", "steps": [{"step": "Ir(C2H4)2Cp(g) → Ir(C2H4)2(Cp)*", "values": "as above"}, {"step": "Ir(C2H4)2(Cp)* → Ir(cyclo[CCHCHCHCH])(C2H4)2* + H*", "values": "as above"}, {"step": "Ir(cyclo[CCHCHCHCH])(C2H4)2* → Ir(C2H4)2* + cyclo[CCHCHCHCH]*", "values": "as above"}, {"step": "Ir(C2H4)2* → Ir(C2H4)* + C2H4*", "values": "as above"}, {"step": "cyclo[CCHCHCHCH]* → cyclo[CCCHCHCH]* + H*", "values": "as above"}, {"step": "cyclo[CCCHCHCH]* → CCHCHCHC*", "values": "as above"}, {"step": "Ir(C2H4)* → Ir* + C2H4*", "values": "as above"}, {"step": "C2H4* → C2H4(g)", "times": "2", "values": "as above"}, {"step": "2 H* → H2*, with no saddle by assumption", "values": "as above"}, {"step": "H2* → H2(g)", "values": "as above"}, {"step": "Ir* → Ir(s)", "values": "as above"}]}, "by_thermodynamics": {"about": "Each reactant's most favourable overall reaction by itself or with the film, whatever its rate, among the calculated solids and this network's gases, by rev-vdW-DF2's free energy at 300 °C.", "Ir(C2H4)2Cp": {"reaction": "Ir(C2H4)2Cp(g) → Ir(s) + 23/4 C(s) + 13/4 CH4(g)", "electronic energy, and free energy at 200, 300 and 400 °C with each gas at 1 bar, in eV": {"rev-vdW-DF2": [-5.13, -6.44, -6.68, -6.92], "r²SCAN+rVV10": [-5.27, -6.58, -6.82, -7.06], "optB88-vdW": [-5.21, -6.52, -6.77, -7.0], "RPBE": [-4.32, -5.63, -5.88, -6.11]}, "agreement": "The functionals agree on the sign at 300 °C, where they differ by up to 0.94 eV, or 14% of its mean size."}, "Al(N(CH3)2)3": {"reaction": "4 IrAl(s) + [Al(N(CH3)2)3]2(g) → 6 AlN(s) + 4 Ir(s) + 3 C(s) + 9 CH4(g)", "electronic energy, and free energy at 200, 300 and 400 °C with each gas at 1 bar, in eV": {"rev-vdW-DF2": [-11.27, -16.69, -17.65, -18.59], "r²SCAN+rVV10": [-11.86, -17.29, -18.24, -19.18], "optB88-vdW": [-12.02, -17.44, -18.4, -19.34], "RPBE": [-10.54, -15.96, -16.92, -17.86]}, "agreement": "The functionals agree on the sign at 300 °C, where they differ by up to 1.48 eV, or 8% of its mean size."}, "H2": "none"}, "decomposition_in_the_gas": {"method": "Single points in Gaussian bases in our DFT code, on PBE0-D3(BJ) structures, for the single steps that a search with the learned potential OrbMol-v2 found likeliest. Saddles have transition-state theory's rates, and bonds that break without one a ceiling, from rejoining at every collision. The rates are for 10 Pa of the vapour in 100 Pa of N2, and are forward ones alone, so less is lost where the products rejoin. Surfaces, chains and routes of several steps aren't counted, and can be far faster. Against 5 measured rates of silanes' and aluminium alkyls' eliminations at high pressure, the rates were off by a mean factor of 18.1 in ωB97M-V, 19.8 in PBE0-D3(BJ) and 86.0 in r²SCAN-D4. As free-energy barriers, in ωB97M-V, 8 differences between them of over 0.2 eV (0.68 on average) were 29% off, and 100% had the right sign. So ωB97M-V missed our pass mark (tenfold, with differences under 50% off and 85% right in sign). No transition metal's rate was checked, nor the slowing at low pressure. These rates aren't in the simulation.", "Ir(C2H4)2Cp": {"fastest_at_400_°C": "Ir(C2H4)2Cp → Ir(C2H4)Cp + C2H4", "log10 of a ceiling on the calculated channels' forward rate per second at 200, 300 and 400 °C": {"ωB97M-V": [-3.6, 0.2, 2.9], "PBE0-D3(BJ)": [-4.6, -0.6, 2.2], "r²SCAN-D4": [-4.5, -0.5, 2.4], "ωB97M(2)": [-5.3, -1.1, 1.8], "CCSD(T)": [-4.0, -0.1, 2.7]}}, "Al(N(CH3)2)3": {"fastest_at_400_°C": "Al(N(CH3)2)3 → AlH(N(CH3)2)2 + CH3NCH2", "doubts": ["These are the rates of the route through single Al(N(CH3)2)3 alone, and neither the vapour's rate nor a ceiling on it: at 300 °C it's mostly oligomers, which may decompose far faster by themselves.", "Some of these results are doubtful; see the notes after them."], "log10 of the calculated channels' forward rate per second at 200, 300 and 400 °C": {"ωB97M-V": [-10.5, -5.0, -1.2], "PBE0-D3(BJ)": [-9.6, -4.3, -0.5], "r²SCAN-D4": [-8.3, -3.2, 0.4], "ωB97M(2)": [-10.5, -5.0, -1.2], "CCSD(T)": [-10.8, -5.3, -1.4]}, "notes_on_the_results": {"doubts": ["The splitting of Al2(N(CH3)2)6 isn't counted as decomposition. In ωB97M-V, under 0.1% of the formula units in 10 Pa are single Al(N(CH3)2)3 at 100 °C, and 16.8% at 400 °C. The total lacks their reactions with each other, and the oligomers' own channels."]}}, "H2": {"fastest_at_400_°C": "H2 → 2 H", "log10 of a ceiling on the calculated channels' forward rate per second at 200, 300 and 400 °C": {"ωB97M-V": [-39.8, -31.6, -25.8], "PBE0-D3(BJ)": [-38.0, -30.1, -24.5], "r²SCAN-D4": [-39.4, -31.3, -25.6], "ωB97M(2)": [-39.8, -31.6, -25.8], "CCSD(T)": [-40.2, -31.9, -26.1]}}}}, "simulated_growth": {"about": "Simulated every 25 °C. Growth is the metal's atoms a nm² in the last cycle, and counts from 0.15. It's unlimited, as in chemical vapour deposition, if it's over 30 or if a dose of the precursor by itself still deposits over a quarter as much after 200 to 1,900 s of it, on the shared steps, which lack any traps or routes that this cycle's add. That deposit may then still be changing, by tenfold or more. What one reactant deposits otherwise is named at about that share, and etching is a net loss of the metal. Such rates assume an endless supply of gas. Self-limited growth needn't be saturated, since the cycle may clear the residues that stop a reactant by itself. A window is where growth is self-limited, the metal's share of the deposit is within 9 at.% of the film's, the precursor doesn't go on depositing with its residues, and no foreign solid is named. One is named only if it's favoured at the end of every dose (in unlimited growth, of the precursor's), among the elements and the incomplete set of compounds, nearly all binary, that were calculated. The face also has to hold over one atom a nm² of each of its foreign elements, even if only in whole ligands, so a solid may be favoured within a window too. Of several, the one that gains most for each of its atoms is named, though another may be more stable. Where the cycles swing, and no solid passes that test in all of them, one that passes it in over half of them is named. Wherever growth passed those tests as self-limited, up to five cycles were also run with the precursor's dose 100 times as long, and likewise with that of any co-reactant with Al or Zn. The precursor's part of a deposit is its metal, and that co-reactant's is all the rest. Unless that part was then under 4.5 atoms a nm², or under 7.5 times the usual growth, whole runs followed with the dose 10 and 100 times as long, and one that swings gives its mean. A rise from one length to the next is steep if each usual dose's length adds over 0.15 atoms a nm², and over a quarter of the usual growth. Growth doesn't count as self-limited where that part passes 45 atoms a nm² (80 for the precursor on a metal, with a co-reactant of Si or B, or with one of Al or Zn where the precursor alone deposits under 0.15) with or after a steep rise, even if it then levels off. Where the hundredfold dose gave under 45, but over 13.5 and over 22.5 times the usual growth, a dose 1,000 times as long was run too, which counts only if its own rise is steep. All those runs start from the clean face, which a longer dose can poison sooner, so a rise can be missed. The amounts are given up to 400 °C, and not for the further runs. All four functionals put every checked deposition from a halide, a carbonyl or RuO4 too far uphill, by about half of its enthalpy's mean size, so a lack of growth, or etching, may be false even where they agree.", "doubt": "The precursor's carbon has no sink in the model's main runs, so any that stays shuts the face, and limits the growth by assumption. A lack of deposition by the precursor alone, or a window's upper end, is therefore no sign that it's stable. In the other limit, if its carbon can also become graphite with no barrier, which may be too easy, the precursor alone first goes on depositing at 425 °C in rev-vdW-DF2. Only bare C atoms and chains become graphite, so any other fragments can jam the face, and delay that by over 100 K. At 350 °C in optB88-vdW the cycles don't settle, but swing, and their mean is given. Such swings need the model's uniform layer, and may not be real. Whether rev-vdW-DF2 has a window rests on which adsorbates are assumed to crowd each other.", "rev-vdW-DF2": {"outcomes": {"50 °C": "no growth of IrAl", "75 to 125 °C": "no growth of IrAl, with solid AlN favoured", "150 °C": "self-limited growth, with solid C favoured", "175 to 225 °C": "self-limited growth, with solid AlN favoured", "250 °C": "self-limited growth, off the film's composition, with solid AlN favoured", "275 °C": "self-limited growth, with solid C favoured", "300 to 350 °C": "self-limited growth", "375 °C": "self-limited growth, with solid C favoured", "400 to 450 °C": "self-limited growth, off the film's composition, with solid C favoured", "475 to 500 °C": "self-limited growth, off the film's composition; a dose converts or removes nearly all of the main solid within reach, so the amounts may depend on that assumed depth", "525 to 600 °C": "self-limited growth, off the film's composition", "625 °C": "growth, off the film's composition; the co-reactant by itself, from the clean face, goes on depositing its own metal", "650 °C": "the cycles deposit an excess of the co-reactant's metal, off the film's composition; the co-reactant by itself, from the clean face, goes on depositing its own metal"}, "°C": [100, 150, 200, 250, 300, 350, 400], "Ir in a cycle": [0.027, 0.25, 0.65, 0.73, 1.9, 1.9, 2.4], "Al in a cycle": [0.019, 0.24, 0.65, 1.1, 1.9, 2.0, 7.3], "Ir from the precursor alone, with no sink for its carbon": [0.021, 0, 0, 0, 0, 0, 0], "Ir from the precursor alone, if its residues can form solids, and its carbon graphite, with no barrier": [0.021, 0, 0, 0, 0, 0, 0], "still_changing_in_the_last_cycle": "125 and 225 to 250 °C", "earlier_cycles_that_did_grow_where_the_last_doesn't,_if_ten_or_more": {"125 °C": 40}, "where_the_layer_swings_from_cycle_to_cycle_so_that_the_last_ones'_mean_is_given": "100, 150 and 300 to 350 °C", "C left in broken ligands by its first dose": [11, 13, 18, 19, 19, 19, 18], "at_125_°C_where_the_cycles_give_no_growth": {"left_on_each_nm2": {"H*": 4.5, "Al(N(CH3)2)*": 4.3, "CN*": 2.9, "Ir(Cp)*": 1.1}}}, "r²SCAN+rVV10": {"outcomes": {"50 °C": "no growth of IrAl", "75 to 150 °C": "no growth of IrAl, with solid AlN favoured", "175 °C": "self-limited growth, with solid C favoured", "200 to 225 °C": "self-limited growth, with solid AlN favoured", "250 to 275 °C": "self-limited growth, off the film's composition, with solid AlN favoured", "300 °C": "self-limited growth, with solid AlN favoured", "325 to 375 °C": "self-limited growth", "400 to 475 °C": "self-limited growth, off the film's composition", "500 to 575 °C": "growth, off the film's composition; the deposit rises steeply with a longer dose of Al(N(CH3)2)3, to several layers", "600 °C": "growth, off the film's composition; a dose converts or removes nearly all of the main solid within reach, so the amounts may depend on that assumed depth; the deposit rises steeply with a longer dose of Al(N(CH3)2)3, to several layers", "625 to 650 °C": "the cycles deposit an excess of the co-reactant's metal, off the film's composition"}, "°C": [100, 150, 200, 250, 300, 350, 400], "Ir in a cycle": [0.0065, 0.092, 0.58, 0.72, 1.3, 2.2, 2.3], "Al in a cycle": [0.0053, 0.092, 0.58, 1.3, 1.7, 2.4, 4.5], "Ir from the precursor alone, with no sink for its carbon": [0.027, 0, 0, 0, 0, 0, 0], "Ir from the precursor alone, if its residues can form solids, and its carbon graphite, with no barrier": [0.027, 0, 0.01, 0, 0, 0, 0], "still_changing_in_the_last_cycle": "100 and 150 °C", "earlier_cycles_that_did_grow_where_the_last_doesn't,_if_ten_or_more": {"150 °C": 34}, "C left in broken ligands by its first dose": [11, 14, 18, 17, 19, 18, 17], "at_150_°C_where_the_cycles_give_no_growth": {"left_on_each_nm2": {"H*": 12, "Al(N(CH3)2)*": 3.8, "CN*": 3.2, "CNH*": 2.6}, "most_limiting_step": "CNH* + H* → CHNH*, in the dose and purge of H2. Its barrier on the bare face is 1.38 eV. Made ten times faster both ways, it raises the growth a few cycles later from 0.091 to 0.25, the most of 27 tried that pile up no residue. Over the last 20 of 200 more cycles the mean growth is 0.25 with that haste, and 0.088 without."}}, "optB88-vdW": {"outcomes": {"50 °C": "no growth of IrAl", "75 to 125 °C": "no growth of IrAl, with solid AlN favoured", "150 to 175 °C": "self-limited growth, with solid AlN favoured", "200 °C": "self-limited growth, with solid C favoured", "225 °C": "self-limited growth, with solid AlN favoured", "250 °C": "self-limited growth, with solid C favoured", "275 to 300 °C": "self-limited growth", "325 to 400 °C": "self-limited growth, with solid C favoured", "425 to 500 °C": "self-limited growth, off the film's composition", "525 to 625 °C": "growth, off the film's composition; the co-reactant by itself, from the clean face, goes on depositing its own metal", "650 °C": "growth, off the film's composition; a dose converts or removes nearly all of the main solid within reach, so the amounts may depend on that assumed depth; the co-reactant by itself, from the clean face, goes on depositing its own metal"}, "°C": [100, 150, 200, 250, 300, 350, 400], "Ir in a cycle": [0.0067, 0.15, 0.72, 2.3, 2.0, 2.4, 3.1], "Al in a cycle": [0.0092, 0.15, 0.72, 2.3, 2.0, 2.4, 4.2], "Ir from the precursor alone, with no sink for its carbon": [0.021, 0, 0, 0, 0, 0, 0], "Ir from the precursor alone, if its residues can form solids, and its carbon graphite, with no barrier": [0.021, 0, 0, 0, 0, 0, 0.099], "still_changing_in_the_last_cycle": "125 °C", "earlier_cycles_that_did_grow_where_the_last_doesn't,_if_ten_or_more": {"125 °C": 11}, "where_the_layer_swings_from_cycle_to_cycle_so_that_the_last_ones'_mean_is_given": "225, 350 to 375 and 575 °C", "C left in broken ligands by its first dose": [11, 14, 19, 19, 19, 19, 19], "at_125_°C_where_the_cycles_give_no_growth": {"left_on_each_nm2": {"Al(N(CH3)2)*": 4.0, "CN*": 3.7, "H*": 1.7, "Ir(Cp)*": 1.6}, "most_limiting_step": "Ir(cyclo[CCHCHCHCH])* → Ir* + cyclo[CCHCHCHCH]*, in the dose and purge of Al(N(CH3)2)3. Its barrier on the bare face is 1.19 eV. Made ten times faster both ways, it raises the growth a few cycles later from 0.034 to 0.095, the most of 21 tried that pile up no residue. Over the last 20 of 200 more cycles the mean growth is 0.11 with that haste, and 0.036 without. It makes a bare adatom, which real growth may not need."}}, "RPBE": {"outcomes": {"50 to 125 °C": "no growth of IrAl", "150 to 350 °C": "no growth of IrAl, with solid AlN favoured", "375 °C": "no growth of IrAl, with solid AlN favoured; a dose converts or removes nearly all of the main solid within reach, so the amounts may depend on that assumed depth", "400 °C": "no growth of IrAl, with solid AlN favoured", "425 °C": "no growth of IrAl; a dose converts or removes nearly all of the main solid within reach, so the amounts may depend on that assumed depth", "450 to 650 °C": "no growth of IrAl"}, "°C": [100, 150, 200, 250, 300, 350, 400], "Ir in a cycle": [0, 0, 0, 0, 0, 0, 0], "Al in a cycle": [0, 0, 0, 0, 0, 0.03, 0.015], "Ir from the precursor alone, with no sink for its carbon": [0, 0, 0, 0, 0, 0, 0], "Ir from the precursor alone, if its residues can form solids, and its carbon graphite, with no barrier": [0, 0, 0, 0, 0, 0, 0], "still_changing_in_the_last_cycle": "350 and 400 to 500 °C", "C left in broken ligands by its first dose": [0, 0, 0, 0, 0, 0, 0], "at_400_°C_where_the_cycles_give_no_growth": {"left_on_each_nm2": {"Al*": 5.6, "Al(N(CH3)2)*": 1.2}, "most_limiting_step": "Ir(C2H4)2(Cp)* → Ir(cyclo[CCHCHCHCH])(C2H4)2* + H*, in the dose and purge of Ir(C2H4)2Cp. Its barrier on the bare face is 0.31 eV. Made ten times faster both ways, it raises the growth a few cycles later from 1.6e-05 to 0.00015, the most of 38 tried that pile up no residue. Over the last 20 of 200 more cycles the mean growth is 0.00015 with that haste, and 1.6e-05 without."}}, "rev-vdW-DF2, if every adsorbate crowds every other": {"50 to 100 °C": "no growth of IrAl", "125 to 150 °C": "no growth of IrAl, with solid AlN favoured", "175 to 225 °C": "self-limited growth, off the film's composition, with solid C favoured", "250 to 425 °C": "self-limited growth, off the film's composition", "450 to 475 °C": "self-limited growth", "500 to 650 °C": "self-limited growth, off the film's composition"}}, "one_simulated_cycle": {"about": "The mean of the last 39 of the 100 cycles, which swing, of rev-vdW-DF2's simulation at 325 °C, on each nm². Only the largest amounts are given.", "doses": [{"dose": "Ir(C2H4)2Cp", "gases_given_off_less_taken_up": {"C2H4(g)": 3.8, "H2(g)": 2.2, "Ir(C2H4)2Cp(g)": -1.9}, "left_after_its_purge": {"CCHCHCHC*": 3.7, "Al*": 2.5, "Al(Cp)*": 0.72, "CCHCHCC*": 0.2}, "change_in_solids": {"IrAl(s)": 2.0, "IrAl3(s)": -0.042}}, {"dose": "Al(N(CH3)2)3", "gases_given_off_less_taken_up": {"CH3NCH2(g)": 2.3, "H2(g)": 1.2, "[Al(N(CH3)2)3]2(g)": -0.81, "Al(N(CH3)2)3(g)": -0.67, "Al(N(CH3)2)2Cp(g)": 0.31, "HN(CH3)2(g)": 0.043, "AlCp(g)": 0.013}, "left_after_its_purge": {"Al(N(CH3)2)*": 3.9, "CCHCHCHC*": 3.5, "Al*": 0.84, "CCHCHCC*": 0.41, "Al(Cp)*": 0.4}, "change_in_solids": {}}, {"dose": "H2", "gases_given_off_less_taken_up": {"CH4(g)": 3.4, "HCN(g)": 3.4, "CpH(g)": 1.6, "H2(g)": -1.4, "CH3NCH2(g)": 0.42, "HN(CH3)2(g)": 0.098, "C2H4(g)": 0.056}, "left_after_its_purge": {"Al*": 3.9, "CCHCHCHC*": 1.9, "Al(Cp)*": 0.72, "AlH*": 0.4, "CCHCHCC*": 0.064}, "change_in_solids": {"IrAl(s)": -0.07, "IrAl3(s)": 0.054}}]}, "simulated_window_up_to_400_°C": {"r²SCAN+rVV10": "325 to 375 °C", "optB88-vdW": "275 to 300 °C", "RPBE": "none", "rev-vdW-DF2, if every adsorbate crowds every other": "none", "what the precursor's own deposition leaves of each window if its carbon can also become graphite with no barrier": {"r²SCAN+rVV10": "325 to 375 °C", "optB88-vdW": "275 to 300 °C"}, "caveat": "Within rev-vdW-DF2's window, a long dose of the precursor by itself favours solid C. It might go on decomposing on that solid, which the model can't show, so a real window may end far lower.", "solids_within_a_cycle": "At 325 °C, in most or all of the last cycles, rev-vdW-DF2 favours solid C after Ir(C2H4)2Cp, by 1.14 eV an atom; and C after Al(N(CH3)2)3, by 1.51 eV an atom. The model keeps such atoms on top, for another dose to remove, so a real film may be less pure, or that solid.", "self-limited growth, without the window's other conditions": {"r²SCAN+rVV10": "175 to 400 °C", "optB88-vdW": "150 to 400 °C", "RPBE": "none"}}}